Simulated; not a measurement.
{"film": "Al3Sc", "face": "Al₃Sc(111)", "precursor": "ScCp2Cl", "co_reactants": ["Al(CH3)3"], "abbreviations": {"CpH": "cyclopentadiene, C5H6", "Cp": "cyclopentadienyl, C5H5"}, "about": "A calculated cycle of thermal atomic layer deposition (ALD), in growth on one face of the film itself, so it says nothing of nucleation on another material. Its values are calculated, and use a measurement only where they say so. The precursor and the process may never have been tried, and volatility wasn't calculated. * marks an adsorbed species, (g) a gas and (s) a solid. Formulas show which atoms are joined, and no multiple bonds.", "caveat": "In rev-vdW-DF2's tests of this slab with Cl, CO and an adatom, a finer k-mesh than the energies' moved an energy of adsorption by up to 0.03 eV (2.3%), a wider cell (where the site was the same) by 0.04 eV (2.8%), and more held layers by 0.11 eV (7.6%), where the percentages are of those energies' mean size.", "series": ["Thermal ALD on Al₃Sc(111) with Al(CH3)3, in which the metal's precursor changes", "Thermal ALD on Al₃Sc(111) from ScCp2Cl, in which the co-reactant changes", "Thermal ALD from ScCp2Cl and Al(CH3)3, in which the film or its face changes"], "conditions": "ScCp2Cl at 10 Pa for 2 s, then Al(CH3)3 at 100 Pa for 10 s, each followed by 5 s in vacuum. Single ScCp2Cl units are in equilibrium with larger molecules, which are taken to land as such units with no barrier. Single Al(CH3)3 units are in equilibrium with larger molecules, which are taken to land as such units with no barrier.", "method": {"slab": "The slab was cut from the crystal at rev-vdW-DF2's lattice (a = 4.094 Å), and is 7.3 Å thick, with its lowest 50% of atoms held and Al and Sc outermost. In rev-vdW-DF2 it had the lowest surface energy of 9 endings of 5 low-index faces that aren't polar, each in its smallest cell, at chemical potentials midway between those of the film's equilibria with its two neighbouring solids.", "dft": "Plane-wave PAW DFT in our DFT code. Each adsorbed fragment and each step was calculated alone on a slab about 11 to 14 Å wide. Learned potentials proposed poses and paths, and rev-vdW-DF2 gave the structures and the adsorbates' harmonic vibrations. r²SCAN+rVV10, optB88-vdW and RPBE are single points on those. optB88-vdW is close kin to rev-vdW-DF2, so their agreement shows little. RPBE has no dispersion, and can leave a molecule unbound on those structures, which acts as a false barrier to its landing, so its kinetics means little for bulky precursors.", "network": "The steps were listed by rule: the loss of each ligand, the scissions of small fragments, chosen transfers of H and of ligands, and the ways to volatile products. A step outside that list may be faster. A metal complex or silane that any of our cycles doses is taken only in the pose in which it lands, even where a step makes it on the face. Some have a form that is lower by 0.2 to about 2 eV, so such a step can be far too slow. A larger ligand breaks down only by the one or two routes that a rough search with the learned potential PET-MAD found easiest, and takes H in one order. That choice matters: for one Ru precursor, adding other cycles' carbon fragments cut the growth 7 to 600 times, and the precursor's own deposition thousands of times. The co-reactant by itself runs on all this cycle's steps, which depend on the precursor's ligands, so its own deposit, and whether growth counts as self-limited, can differ greatly between cycles on one face.", "rates": "Harmonic transition-state theory, on the adsorbates' own modes less a saddle's lowest, with those under 50 cm⁻¹ raised to that, and ideal gases with their full entropy. There's no tunnelling, and equivalent paths count once. Diffusion and a molecule's landing in its adsorbed state are assumed to have no barrier. An atom joins or leaves a solid, with no barrier, as a bare adatom. On a flat face a lone one usually lies well above the solid, so the last ligand may leave more easily at a real step or island. A metal atom can also do so with one of the face's O, as at a kink, and in a further run with one halogen. Either can give etching, which may or may not be real. Where DFT's layers of a compound film's own elements, or of Al or Zn, gather into islands, atoms also pass straight between those and the solids, which can speed etching as well as growth, though a step's values are a lone adatom's. Other atoms first have to leave theirs.", "simulation": "Our own mean-field rate equations, with 15 sites a nm² and nothing fitted to measurements, ran from the clean face for up to 100 cycles. Residues can go on building up for thousands, so even a growth that isn't marked as still changing may later fall, or stop. By-products never return, one with a metal, Si or B but no C or H leaves no faster than its vapour pressure in that functional allows (where it isn't also a reactant, and the calculated solids and 100 Pa of O2 can make it up; RPBE's is often many powers of ten above the others', and can give false etching), and the face keeps its structure. In a cycle, residues stay on top and block the face, and a solid that their chemical potentials favour is only noted. The precursor was also run by itself, on the steps that all its cycles on this face share, and once more with its metal's carbides, nitrides, oxides and phosphides free to grow and one atomic layer of the film within reach. Any carbon of its own can also become graphite, with no barrier, in a third such run, and in no other. In those three its own O, and its N except on a nitride, are crowded as its other fragments are. No other solid has a surface of its own, so the model can miss the growth of an oxide that ends a real window. The cycles ended sooner only where they repeated exactly, or were very slow to integrate. Any others are marked as still changing if their deposit varied by over 5% plus 0.005 atoms a nm² in the last 30, unless they swing. A swing's mean can depend on the time steps. The metal and each calculated compound of the film's two elements can grow, with no barrier to nucleation or to mixing, though a bare metal atom reaches a compound only through its pure solid, and one atomic layer of the earlier film can react in each cycle, or in the whole of a reactant's run by itself. Many windows rest on that depth. Bare foreign adatoms that are under 1e-20 a site name no solid, unless the face also holds islands of them, or bare carbon chains.", "crowding": "A fragment's binding weakens as in DFT's layers of it, or of one with the same two or more atoms other than H, and steeply beyond the densest, which a small cell can make too sharp for a large ligand. Any other, and NH3, is raised by the layer's spreading pressure times its van der Waals footprint, and if it's volatile by at most its binding. Any attraction in DFT's layers is left out, unless single atoms gather into islands. A gas with a calculated vapour pressure counts as volatile above 1e-4 Pa, a sharp switch that can itself start or stop the growth. Only this cycle's own layers lend their curves, so another cycle on this face may crowd the same fragment differently. A molecule that may lie on top of the layer takes almost no room, so one that evaporates slowly can pile up past a layer. A metal complex's saddle is raised as its reactants are, and any other by the mean of its two sides. There are no hydrogen bonds between unlike species, so NH3 and H2O are hindered too much. In 5678 of our rev-vdW-DF2 calculations of a fragment or a saddle in a layer of another, made after this rule was chosen, the mean rise was 0.52 eV, and 0.80 eV by this rule, whose mean error was 0.50 eV (77% of the rises' mean size). 40% of those layers were of O, CO, Cl or F, and 75% on pure metals. A full layer can jam, since a step's products need their whole size in it, which can give a false lack of growth. Growth can be very sensitive to those sizes: making one residue 7% smaller cut one cycle's a hundredfold, and giving fragments that differ only in H their own sizes, in place of one, moved some onsets by over 200 K, in several functionals alike. The model also assumes that H crowds only H, that bare metal atoms crowd only each other, that a co-reactant's own O, N, halogen, Si, B, Al or Zn species crowd only each other (but for O beside a halide or oxide precursor), and that all the rest crowd each other. In DFT's layers those groups do crowd each other. The assumption stands in for a real layer's defects and for reactions on top of it, so the groups' amounts can add up to more than a real face holds. One further run has a single group. Where a layer was calculated in two cells, and its lone fragment binds more strongly in the wider one than in the narrower, that gain is left out, as is any smaller repulsion."}, "checks_against_measurements": ["This model missed our pass mark against published processes (70% of each outcome right, and temperatures within 50 K, better than guessing their median and 75% in order). So did an earlier version, whose cases guided its changes. It ran at its own doses, on flat faces, and is fitted to no case, but wasn't built blind to any. Growth counted, self-limited or not, at any temperature that the paper tried, unless one foreign solid stayed favoured. The figures are rev-vdW-DF2's. Its new cases are too few for a pass. Of 6 processes that grew the metal, it grew it in 3, but all of those are just old cases with one more dose. In 6 that grew an oxide or a nitride, it grew no metal, but nothing else either. For 7 precursors, its temperatures of decomposition were a mean 219 K from the published ones (42% of the absolute temperature; +162 K with its sign), or 120 K (23%; +40 K) if their carbon can become graphite, against 85 K for guessing their median. Many of the published ones are only upper bounds, and one is disputed. On the old cases, which are no test of the changes, it grew the metal in 19 of the 24 that did (RPBE in 4, and rev-vdW-DF2 in 2 if every adsorbate crowds every other), and wrongly in 3 of the 11 that didn't. It was off by 78 K (16%; +58 K) in 18 lowest reported temperatures of growth, against 47 K for guessing, and by 267 K (50%; +255 K) in 8 of decomposition, or 126 K (24%; +37 K) with graphite, against 86 K. Temperatures outside 50 to 650 °C count as those ends, and without graphite 9 of the 15 precursors didn't decompose below 650 °C. Most of the processes that grew the metal burn the ligands of Ru, Rh or Ir, and none confirms the model's growth from a chloride, or of a silicide or an aluminide.", "Against the tabulated enthalpies of 26 whole reactions of 12 precursors (halides, carbonyls and RuO₄), for each molecule of precursor, the mean absolute error was 1.57 eV (47% of the mean size) in rev-vdW-DF2, 1.59 (47%) in r²SCAN+rVV10, 1.94 (57%) in optB88-vdW and 1.76 (52%) in RPBE. Every one was too far uphill in every method, so the methods' spread doesn't show this error. VASP repeated three of them in all but RPBE, and was a further 0.05 to 0.36 eV uphill (2% to 13% of the error). In rev-vdW-DF2, 93 differences between them of over 0.3 eV (5.1 on average) were 15% off, and 95% had the right sign. So rev-vdW-DF2 missed our pass mark (0.5 eV and 15%). For 3 that burn two precursors' ligands, the mean absolute error was 5.53 eV (8.9% of the mean size) in rev-vdW-DF2, 4.46 (7.1%) in r²SCAN+rVV10, 5.67 (9.1%) in optB88-vdW and 4.88 (7.8%) in RPBE. So rev-vdW-DF2 missed our pass mark (the same).", "Against 15 barriers of small molecules on Ru, Rh, Ir and NiAl, derived from measurements (three are those of functionals that match molecular beams, one of them RPBE), the mean absolute error was 0.41 eV (46% of the mean size) in rev-vdW-DF2, 0.50 (55%) in r²SCAN+rVV10, 0.35 (39%) in optB88-vdW and 0.16 (18%) in RPBE. On average rev-vdW-DF2 put the 7 from the gas 0.56 eV (77%) too low, the 5 splittings on the surface 0.29 eV (31%) too low and the 3 recombinations 0.28 eV (22%) too high. In rev-vdW-DF2, 29 differences between them of over 0.2 eV (0.87 on average) were 58% off, and 86% had the right sign. So rev-vdW-DF2 missed our pass mark (0.2 eV and 25%, with differences under 50% off and 85% right in sign). RPBE met it. Trends between faces are barely tested. No measured case had a halogen, a precursor or a large ligand, or was on Mo or a silicide.", "Against 9 binding energies of H, O and small molecules on Ru, Rh and Ir, derived from measurements, the mean absolute error was 0.33 eV (29% of the mean size) in rev-vdW-DF2, 0.49 (43%) in r²SCAN+rVV10, 0.33 (29%) in optB88-vdW and 0.29 (25%) in RPBE. In rev-vdW-DF2, all of them were too strong. RPBE's error is mostly that of NH₃ and two alkanes, which it binds too weakly or not at all. In rev-vdW-DF2, 7 differences between them of over 0.2 eV (0.61 on average) were 25% off, and 100% had the right sign. So rev-vdW-DF2 missed our pass mark (0.2 eV and 25%, with differences under 50% off and 85% right in sign). Trends between faces are barely tested. No measured case had a halogen, a precursor or a large ligand, or was on Mo or a compound."], "this_network": {"fragments": 72, "steps": {"with a saddle": 94, "with no saddle on their lowest proposed path": 3, "with an estimated top": 5, "dropped, since a fragment of theirs falls apart by itself": 1}, "layers": 13}, "how_steps_are_given": "Each functional's list is the reaction energy and the barrier (electronic, in eV), and log10 of the rate constant per second at 200, 300 and 400 °C. All are for the bare face, and count from reactants that lie apart, so crowding changes them. A rate is the constant times each reactant's coverage, and a landing's is for one site at its dose's pressure. The bonds and the prefactor are rev-vdW-DF2's, and the prefactor goes with the electronic barrier at 300 °C. The lists of fastest steps rank only scissions, chosen transfers and desorption, and not additions or most other reverse steps, which may be faster.", "cycle": {"simulation": "rev-vdW-DF2's at 400 °C", "outcome": "no growth of Al3Sc, with solid C favoured; the co-reactant by itself, from the clean face, goes on depositing its own metal", "route": "A closed route for one unit of film, which doesn't run at any useful rate. It's pieced together from the commonest steps in any of that simulation's cycles, with a preference for taking up a co-reactant and for ordinary by-products. It builds more of a large ligand than it takes up, by running that ligand's breakdown backwards. That is unlikely to be real, as the listed steps can make few other large molecules.", "net": {"reaction": "ScCp2Cl(g) + 4 Al(CH3)3(g) → Al3Sc(s) + AlCl(g) + 22/5 CpH(g) + 49/5 H2(g)", "electronic energy, and free energy at 200, 300 and 400 °C with each gas at 1 bar, in eV": {"rev-vdW-DF2": [9.18, 3.02, 2.06, 1.1], "r²SCAN+rVV10": [10.99, 4.82, 3.87, 2.91], "optB88-vdW": [9.78, 3.61, 2.65, 1.69], "RPBE": [9.61, 3.44, 2.49, 1.53]}, "agreement": "The functionals agree on the sign at 300 °C, where they differ by up to 1.81 eV, or 65% of its mean size.", "by_other_methods": {"about": "Enthalpy at 298 K, partly from measurement. The gases and the solid's free atoms are in each method, in Gaussians, with rev-vdW-DF2's vibrations. The atoms condense by their elements' measured enthalpies of sublimation (CRC Handbook, 2000), and a compound forms from its elements in rev-vdW-DF2. It has no spin–orbit coupling, whose lowering of a heavy atom would put deposition further downhill. No rate or simulation uses it. Against the tabulated enthalpies of 12 reductions of gaseous halides and oxides by H₂, the mean absolute error was 0.46 eV (20% of the mean size) in ωB97M-V, 0.55 (23%) in ωB97M(2) and 0.35 (15%) in CCSD(T). So ωB97M-V missed our pass mark (0.5 eV and 15%). On the 26 reactions by which the slabs' methods were checked, the mean absolute error was 0.72 eV (21% of the mean size) in ωB97M-V, 0.85 (25%) in ωB97M(2) and 0.32 (9.4%) in CCSD(T). On the 3 that burn ligands, the mean absolute error was 1.68 eV (2.7% of the mean size) in ωB97M-V, 1.68 (2.7%) in ωB97M(2) and 0.32 (2.1%) in CCSD(T) (on the 1 that gave a value). No scored case had Rh or Ir.", "enthalpy_at_25_°C_eV": {"CCSD(T)": 8.98, "ωB97M-V": 9.37, "ωB97M(2)": 9.29}}}, "doses": [{"dose": "ScCp2Cl", "sum": "ScCp2Cl(g) + 12/5 Sc(cyclo[CCHCHCHCH])(Cp)* + 4 Al* + 22/15 cyclo[CCCHCHCH]* → Al3Sc(s) + 12/5 Sc(cyclo[CCHCHCHCH])* + AlCl(g) + 22/5 CpH(g) + 11/3 C2*", "steps": [{"step": "ScCp2Cl(g) → ScCp2Cl*", "rev-vdW-DF2": [-1.4, 0.0, 2.9, 3.7, 3.7], "r²SCAN+rVV10": [-1.41, 0.0, 2.2, 3.5, 3.7], "optB88-vdW": [-1.51, 0.0, 2.3, 3.5, 3.7], "RPBE": [-0.16, 0.0, 0.2, 0.1, 0.1]}, {"step": "Sc(cyclo[CCHCHCHCH])(Cp)* → Sc(Cp)* + cyclo[CCHCHCHCH]*", "times": "12/5", "note": "Its top is the highest of several saddles.", "rev-vdW-DF2": [0.46, 1.02, 1.9, 3.8, 5.1], "r²SCAN+rVV10": [0.5, 1.13, 0.7, 2.8, 4.3], "optB88-vdW": [0.48, 1.04, 1.7, 3.7, 5.0], "RPBE": [0.36, 0.98, 2.3, 4.2, 5.4], "bonds_at_the_saddle": "Sc–C 3.39 Å", "log10_prefactor": 12.8}, {"step": "cyclo[CCCHCHCH]* → CCHCHCHC*", "times": "22/15", "rev-vdW-DF2": [0.82, 1.21, 1.5, 3.6, 5.2], "r²SCAN+rVV10": [0.81, 1.21, 1.5, 3.6, 5.2], "optB88-vdW": [0.7, 1.13, 2.3, 4.3, 5.8], "RPBE": [0.66, 1.07, 3.0, 4.9, 6.2], "bonds_at_the_saddle": "C–C 2.28 Å", "log10_prefactor": 14.3}, {"step": "CCHCHCHC* → CCHCHCC* + H*", "times": "22/15", "rev-vdW-DF2": [0.43, 1.2, 1.9, 3.8, 5.2], "r²SCAN+rVV10": [0.37, 1.2, 1.8, 3.8, 5.2], "optB88-vdW": [0.42, 1.27, 1.2, 3.3, 4.7], "RPBE": [0.5, 1.37, 0.1, 2.4, 4.0], "bonds_at_the_saddle": "C–H 1.49 Å", "log10_prefactor": 14.4}, {"step": "CCHCHCC* → CHCHC* + C2*", "times": "22/15", "rev-vdW-DF2": [-0.11, 0.94, 2.8, 4.4, 5.5], "r²SCAN+rVV10": [-0.17, 1.05, 1.6, 3.5, 4.8], "optB88-vdW": [-0.18, 0.87, 3.6, 5.1, 6.1], "RPBE": [0.28, 1.38, -1.9, 0.6, 2.3], "bonds_at_the_saddle": "C–C 1.93 Å", "log10_prefactor": 12.7}, {"step": "CHCHC* → CHC* + CH*", "times": "22/15", "rev-vdW-DF2": [0.67, 1.4, -0.3, 2.2, 4.0], "r²SCAN+rVV10": [0.4, 1.39, -0.2, 2.3, 4.0], "optB88-vdW": [0.59, 1.38, -0.1, 2.4, 4.1], "RPBE": [0.88, 1.42, -0.6, 2.0, 3.8], "bonds_at_the_saddle": "C–C 2.30 Å", "log10_prefactor": 14.5}, {"step": "2 CH* → C2H2*", "times": "11/15", "rev-vdW-DF2": [-0.45, 0.61, 6.1, 7.3, 8.1], "r²SCAN+rVV10": [-0.24, 0.81, 3.9, 5.5, 6.5], "optB88-vdW": [-0.34, 0.67, 5.4, 6.7, 7.6], "RPBE": [-0.64, 0.54, 6.8, 7.9, 8.6], "bonds_at_the_saddle": "C–C 2.39 Å", "log10_prefactor": 12.6}, {"step": "C2H2* → CHC* + H*", "times": "11/15", "rev-vdW-DF2": [0.38, 1.45, -0.4, 2.0, 3.7], "r²SCAN+rVV10": [0.25, 1.52, -1.2, 1.4, 3.2], "optB88-vdW": [0.35, 1.47, -0.7, 1.8, 3.5], "RPBE": [0.59, 1.52, -1.3, 1.3, 3.1], "bonds_at_the_saddle": "C–H 1.57 Å", "log10_prefactor": 14.7}, {"step": "CHC* → C2* + H*", "times": "11/5", "rev-vdW-DF2": [-0.21, 0.88, 5.0, 6.4, 7.5], "r²SCAN+rVV10": [-0.19, 1.01, 3.7, 5.4, 6.5], "optB88-vdW": [-0.26, 0.89, 4.9, 6.4, 7.4], "RPBE": [-0.07, 0.99, 3.9, 5.5, 6.7], "bonds_at_the_saddle": "C–H 1.58 Å", "log10_prefactor": 14.2}, {"step": "ScCp2Cl* → ScCpCl* + (Cp)*", "times": "22/5", "note": "Its top is the highest of several saddles.", "rev-vdW-DF2": [-0.8, 0.22, 10.4, 10.7, 11.0], "r²SCAN+rVV10": [-0.8, 0.26, 10.0, 10.4, 10.7], "optB88-vdW": [-0.7, 0.25, 10.1, 10.5, 10.8], "RPBE": [-0.57, 0.65, 5.8, 7.0, 7.8], "bonds_at_the_saddle": "Sc–C 2.44 Å", "log10_prefactor": 12.7}, {"step": "ScCpCl* → Sc(Cp)* + Cl*", "rev-vdW-DF2": [0.72, 0.73, 4.9, 6.2, 7.1], "r²SCAN+rVV10": [0.74, 0.76, 4.5, 5.9, 6.9], "optB88-vdW": [0.76, 0.77, 4.4, 5.8, 6.8], "RPBE": [0.78, 0.82, 3.9, 5.4, 6.5], "bonds_at_the_saddle": "Sc–Cl 4.56 Å", "log10_prefactor": 12.6}, {"step": "Sc(Cp)* → Sc(cyclo[CCHCHCHCH])* + H*", "times": "17/5", "rev-vdW-DF2": [0.12, 1.15, 2.2, 4.0, 5.3], "r²SCAN+rVV10": [0.14, 1.26, 1.0, 3.0, 4.5], "optB88-vdW": [0.14, 1.18, 1.8, 3.7, 5.1], "RPBE": [0.51, 1.38, -0.2, 2.0, 3.6], "bonds_at_the_saddle": "C–H 1.72 Å", "log10_prefactor": 14.1}, {"step": "Sc(cyclo[CCHCHCHCH])* → Sc* + cyclo[CCHCHCHCH]*", "note": "Its top is the highest of several saddles.", "rev-vdW-DF2": [1.2, 1.77, -6.0, -2.7, -0.4], "r²SCAN+rVV10": [1.34, 2.02, -8.7, -4.9, -2.3], "optB88-vdW": [1.21, 1.75, -5.8, -2.5, -0.2], "RPBE": [1.36, 1.96, -8.1, -4.4, -1.8], "bonds_at_the_saddle": "Sc–C 3.63 Å", "log10_prefactor": 12.8}, {"step": "ScCpCl* + cyclo[CCHCHCHCH]* → Sc(cyclo[CCHCHCHCH])CpCl*", "times": "17/5", "rev-vdW-DF2": [-0.24, 0.43, 8.0, 8.8, 9.3], "r²SCAN+rVV10": [-0.19, 0.49, 7.3, 8.2, 8.9], "optB88-vdW": [-0.24, 0.41, 8.2, 8.9, 9.4], "RPBE": [0.07, 0.56, 6.6, 7.6, 8.3], "bonds_at_the_saddle": "Sc–C 3.43 Å", "log10_prefactor": 12.5}, {"step": "Sc(cyclo[CCHCHCHCH])CpCl* + H* → ScCp2Cl*", "times": "17/5", "rev-vdW-DF2": [0.92, 1.51, -3.0, -0.1, 1.8], "r²SCAN+rVV10": [0.94, 1.52, -3.1, -0.3, 1.7], "optB88-vdW": [0.83, 1.51, -3.0, -0.2, 1.8], "RPBE": [0.19, 1.31, -0.9, 1.6, 3.3], "bonds_at_the_saddle": "C–H 1.34 Å", "log10_prefactor": 13.1}, {"step": "(Cp)* + H* → CpH*", "times": "22/5", "rev-vdW-DF2": [0.85, 1.19, 0.2, 2.4, 3.9], "r²SCAN+rVV10": [0.86, 1.19, 0.2, 2.4, 3.9], "optB88-vdW": [0.89, 1.27, -0.6, 1.7, 3.3], "RPBE": [0.85, 1.27, -0.6, 1.7, 3.3], "bonds_at_the_saddle": "C–H 1.44 Å", "log10_prefactor": 12.8}, {"step": "CpH* → CpH(g)", "times": "22/5", "rev-vdW-DF2": [1.23, 1.23, 5.1, 7.3, 8.8], "r²SCAN+rVV10": [1.31, 1.31, 4.3, 6.6, 8.2], "optB88-vdW": [1.2, 1.2, 5.5, 7.6, 9.0], "RPBE": [0.12, 0.12, 13.0, 13.1, 13.1], "log10_prefactor": 18.2}, {"step": "Al* + Cl* → AlCl*", "rev-vdW-DF2": [0.08, 0.31, 9.5, 10.1, 10.5], "r²SCAN+rVV10": [0.01, 0.44, 8.1, 8.9, 9.5], "optB88-vdW": [0.09, 0.29, 9.7, 10.3, 10.7], "RPBE": [-0.24, 0.25, 10.1, 10.6, 10.9], "bonds_at_the_saddle": "Al–Cl 2.91 Å", "log10_prefactor": 12.8}, {"step": "AlCl* → AlCl(g)", "rev-vdW-DF2": [2.0, 2.0, -4.9, -1.3, 1.1], "r²SCAN+rVV10": [2.52, 2.52, -10.4, -5.9, -2.7], "optB88-vdW": [1.95, 1.95, -4.3, -0.8, 1.6], "RPBE": [1.8, 1.8, -2.7, 0.4, 2.7], "log10_prefactor": 16.3}, {"step": "Sc* → Sc(s)", "reaction_energy_eV": {"rev-vdW-DF2": -0.43, "r²SCAN+rVV10": -0.4, "optB88-vdW": -0.45, "RPBE": -0.41}}, {"step": "Sc(s) + Al* → ScAl(s)", "reaction_energy_eV": {"rev-vdW-DF2": -1.0, "r²SCAN+rVV10": -1.02, "optB88-vdW": -0.94, "RPBE": -0.97}}, {"step": "ScAl(s) + Al* → ScAl2(s)", "reaction_energy_eV": {"rev-vdW-DF2": -0.59, "r²SCAN+rVV10": -0.7, "optB88-vdW": -0.53, "RPBE": -0.67}}, {"step": "ScAl2(s) + Al* → Al3Sc(s)", "reaction_energy_eV": {"rev-vdW-DF2": -0.48, "r²SCAN+rVV10": -0.39, "optB88-vdW": -0.41, "RPBE": -0.42}}]}, {"dose": "Al(CH3)3", "sum": "12/5 Sc(cyclo[CCHCHCHCH])* + 4 Al(CH3)3(g) + 11/3 C2* → 12/5 Sc(cyclo[CCHCHCHCH])(Cp)* + 4 Al* + 22/15 cyclo[CCCHCHCH]* + 49/5 H2(g)", "steps": [{"step": "Al(CH3)3(g) → Al(CH3)3*", "times": "4", "rev-vdW-DF2": [-1.07, 0.0, 5.0, 4.9, 4.9], "r²SCAN+rVV10": [-1.15, 0.0, 5.0, 4.9, 4.9], "optB88-vdW": [-1.11, 0.0, 5.0, 4.9, 4.9], "RPBE": [-0.2, 0.0, 1.9, 1.7, 1.6]}, {"step": "Al(CH3)3* → Al(CH3)2* + CH3*", "times": "4", "rev-vdW-DF2": [-0.35, 0.21, 9.8, 10.2, 10.4], "r²SCAN+rVV10": [-0.42, 0.16, 10.3, 10.6, 10.8], "optB88-vdW": [-0.3, 0.25, 9.4, 9.8, 10.1], "RPBE": [-0.28, 0.3, 8.8, 9.4, 9.8], "bonds_at_the_saddle": "Al–C 2.40 Å", "log10_prefactor": 12.0}, {"step": "Al(CH3)2* → Al(CH3)* + CH3*", "times": "4", "rev-vdW-DF2": [0.06, 0.84, 3.7, 5.2, 6.3], "r²SCAN+rVV10": [-0.02, 0.79, 4.1, 5.6, 6.6], "optB88-vdW": [0.08, 0.87, 3.3, 4.9, 6.0], "RPBE": [0.09, 0.89, 3.2, 4.8, 5.9], "bonds_at_the_saddle": "Al–C 2.23 Å", "log10_prefactor": 12.6}, {"step": "Al(CH3)* → Al* + CH3*", "times": "4", "rev-vdW-DF2": [0.27, 1.21, 1.0, 3.1, 4.7], "r²SCAN+rVV10": [0.29, 1.36, -0.7, 1.8, 3.5], "optB88-vdW": [0.29, 1.19, 1.2, 3.3, 4.8], "RPBE": [0.53, 1.39, -0.9, 1.6, 3.3], "bonds_at_the_saddle": "Al–C 3.01 Å", "log10_prefactor": 13.8}, {"step": "CH3* → CH2* + H*", "times": "12", "rev-vdW-DF2": [-0.32, 0.99, 3.8, 5.4, 6.5], "r²SCAN+rVV10": [-0.38, 1.02, 3.5, 5.1, 6.3], "optB88-vdW": [-0.34, 1.04, 3.2, 4.9, 6.1], "RPBE": [-0.17, 1.11, 2.5, 4.3, 5.6], "bonds_at_the_saddle": "C–H 1.59 Å", "log10_prefactor": 14.1}, {"step": "CH2* → CH* + H*", "times": "12", "rev-vdW-DF2": [0.47, 1.29, 1.1, 3.2, 4.7], "r²SCAN+rVV10": [0.41, 1.38, 0.0, 2.3, 4.0], "optB88-vdW": [0.41, 1.29, 1.0, 3.2, 4.7], "RPBE": [0.58, 1.33, 0.6, 2.8, 4.4], "bonds_at_the_saddle": "C–H 1.71 Å", "log10_prefactor": 14.5}, {"step": "Sc(cyclo[CCHCHCHCH])* + H* → Sc(Cp)*", "times": "12/5", "rev-vdW-DF2": [-0.12, 1.03, 2.8, 4.8, 6.1], "r²SCAN+rVV10": [-0.14, 1.12, 1.9, 4.0, 5.4], "optB88-vdW": [-0.14, 1.04, 2.8, 4.7, 6.1], "RPBE": [-0.51, 0.86, 4.6, 6.2, 7.4], "bonds_at_the_saddle": "C–H 1.72 Å", "log10_prefactor": 13.8}, {"step": "C2* → 2 C*", "times": "61/15", "rev-vdW-DF2": [-0.54, 1.31, -0.5, 1.9, 3.6], "r²SCAN+rVV10": [-0.44, 1.42, -1.7, 0.9, 2.7], "optB88-vdW": [-0.56, 1.29, -0.3, 2.0, 3.7], "RPBE": [-0.26, 1.43, -1.7, 0.8, 2.7], "bonds_at_the_saddle": "C–C 1.99 Å", "log10_prefactor": 13.4}, {"step": "CH* + C* → CHC*", "times": "122/15", "rev-vdW-DF2": [0.34, 1.47, -2.5, 0.3, 2.2], "r²SCAN+rVV10": [0.32, 1.61, -4.0, -1.0, 1.1], "optB88-vdW": [0.41, 1.47, -2.5, 0.2, 2.2], "RPBE": [0.14, 1.37, -1.4, 1.1, 2.9], "bonds_at_the_saddle": "C–C 2.40 Å", "log10_prefactor": 13.2}, {"step": "CHC* → C2* + H*", "times": "64/15", "values": "as above"}, {"step": "CHC* + CH* → CHCHC*", "times": "58/15", "rev-vdW-DF2": [-0.67, 0.72, 5.4, 6.8, 7.8], "r²SCAN+rVV10": [-0.4, 0.99, 2.6, 4.5, 5.8], "optB88-vdW": [-0.59, 0.79, 4.7, 6.2, 7.3], "RPBE": [-0.88, 0.54, 7.3, 8.4, 9.1], "bonds_at_the_saddle": "C–C 2.30 Å", "log10_prefactor": 13.2}, {"step": "CHCHC* + C2* → CCHCHCC*", "times": "58/15", "rev-vdW-DF2": [0.11, 1.05, 1.6, 3.6, 5.0], "r²SCAN+rVV10": [0.17, 1.22, -0.2, 2.1, 3.7], "optB88-vdW": [0.18, 1.04, 1.7, 3.6, 5.0], "RPBE": [-0.28, 1.1, 1.1, 3.2, 4.6], "bonds_at_the_saddle": "C–C 1.93 Å", "log10_prefactor": 12.8}, {"step": "CCHCHCC* + H* → CCHCHCHC*", "times": "58/15", "rev-vdW-DF2": [-0.43, 0.77, 4.5, 5.9, 6.9], "r²SCAN+rVV10": [-0.37, 0.84, 3.8, 5.3, 6.4], "optB88-vdW": [-0.42, 0.85, 3.7, 5.2, 6.3], "RPBE": [-0.5, 0.87, 3.4, 5.0, 6.2], "bonds_at_the_saddle": "C–H 1.49 Å", "log10_prefactor": 12.7}, {"step": "CCHCHCHC* → cyclo[CCCHCHCH]*", "times": "58/15", "rev-vdW-DF2": [-0.82, 0.39, 9.0, 9.7, 10.2], "r²SCAN+rVV10": [-0.81, 0.4, 8.9, 9.7, 10.2], "optB88-vdW": [-0.7, 0.43, 8.6, 9.4, 9.9], "RPBE": [-0.66, 0.41, 8.8, 9.5, 10.1], "bonds_at_the_saddle": "C–C 2.28 Å", "log10_prefactor": 13.1}, {"step": "cyclo[CCCHCHCH]* + H* → cyclo[CCHCHCHCH]*", "times": "12/5", "rev-vdW-DF2": [0.12, 1.4, -1.3, 1.3, 3.1], "r²SCAN+rVV10": [0.16, 1.47, -2.1, 0.6, 2.5], "optB88-vdW": [0.16, 1.46, -1.9, 0.8, 2.7], "RPBE": [-0.02, 1.35, -0.8, 1.7, 3.4], "bonds_at_the_saddle": "C–H 1.64 Å", "log10_prefactor": 13.6}, {"step": "Sc(Cp)* + cyclo[CCHCHCHCH]* → Sc(cyclo[CCHCHCHCH])(Cp)*", "times": "12/5", "note": "Its top is the highest of several saddles.", "rev-vdW-DF2": [-0.46, 0.56, 6.6, 7.6, 8.4], "r²SCAN+rVV10": [-0.5, 0.63, 5.8, 7.0, 7.8], "optB88-vdW": [-0.48, 0.56, 6.6, 7.6, 8.4], "RPBE": [-0.36, 0.62, 5.9, 7.1, 7.9], "bonds_at_the_saddle": "Sc–C 3.39 Å", "log10_prefactor": 12.5}, {"step": "2 H* → H2*", "times": "49/5", "note": "Its top is the highest of several saddles.", "rev-vdW-DF2": [0.59, 1.05, 2.3, 4.3, 5.6], "r²SCAN+rVV10": [0.71, 1.14, 1.3, 3.5, 4.9], "optB88-vdW": [0.6, 1.1, 1.8, 3.8, 5.2], "RPBE": [0.52, 1.03, 2.5, 4.4, 5.8], "bonds_at_the_saddle": "H–H 1.01 Å", "log10_prefactor": 13.5}, {"step": "H2* → H2(g)", "times": "49/5", "rev-vdW-DF2": [0.28, 0.28, 11.8, 12.1, 12.3], "r²SCAN+rVV10": [0.3, 0.3, 11.5, 11.9, 12.2], "optB88-vdW": [0.27, 0.27, 11.9, 12.2, 12.4], "RPBE": [0.09, 0.09, 13.0, 13.1, 13.1], "log10_prefactor": 14.6}]}]}, "competing_reactions": {"fastest_steps_of_each_reactant_and_ligand": {"ScCp2Cl*": [{"step": "ScCp2Cl* → ScCpCl* + (Cp)*", "values": "as above"}, {"step": "ScCp2Cl* → ScCp2* + Cl*", "rev-vdW-DF2": [-0.01, 0.23, 10.2, 10.5, 10.8], "r²SCAN+rVV10": [0.01, 0.25, 9.9, 10.4, 10.7], "optB88-vdW": [0.11, 0.29, 9.5, 10.0, 10.4], "RPBE": [0.45, 0.49, 7.5, 8.3, 8.9], "bonds_at_the_saddle": "Sc–Cl 3.58 Å", "log10_prefactor": 12.6}, {"step": "ScCp2Cl* + Al* → ScCp2* + AlCl*", "rev-vdW-DF2": [0.07, 0.42, 8.6, 9.3, 9.9], "r²SCAN+rVV10": [0.02, 0.53, 7.5, 8.4, 9.1], "optB88-vdW": [0.2, 0.47, 8.1, 8.9, 9.5], "RPBE": [0.21, 0.71, 5.6, 6.8, 7.7], "bonds_at_the_saddle": "Sc–Cl 4.34 Å, Cl–Al 2.79 Å", "log10_prefactor": 13.0}, {"step": "ScCp2Cl* → ScCp2Cl(g)", "rev-vdW-DF2": [1.4, 1.4, 3.4, 5.9, 7.5], "r²SCAN+rVV10": [1.41, 1.41, 3.3, 5.8, 7.4], "optB88-vdW": [1.51, 1.51, 2.2, 4.9, 6.7], "RPBE": [0.16, 0.16, 13.0, 13.1, 13.1], "log10_prefactor": 18.2}], "Al(CH3)3*": [{"step": "Al(CH3)3* → Al(CH3)2* + CH3*", "values": "as above"}, {"step": "Al(CH3)3* → Al(CH3)3(g)", "rev-vdW-DF2": [1.07, 1.07, 6.8, 8.6, 9.9], "r²SCAN+rVV10": [1.15, 1.15, 5.9, 7.9, 9.3], "optB88-vdW": [1.11, 1.11, 6.4, 8.3, 9.6], "RPBE": [0.2, 0.2, 13.0, 13.1, 13.1], "log10_prefactor": 18.1}, {"step": "ScCp2Cl* + Al(CH3)3* → ScCp2* + Al(CH3)3Cl*", "note": "Its top isn't a converged saddle, but is held where a learned potential's was.", "rev-vdW-DF2": [0.4, 0.62, 6.2, 7.4, 8.2], "r²SCAN+rVV10": [0.46, 0.69, 5.6, 6.8, 7.7], "optB88-vdW": [0.46, 0.56, 6.9, 8.0, 8.7], "RPBE": [0.72, 0.72, 5.2, 6.6, 7.5], "log10_prefactor": 12.8}], "(Cp)*": [{"step": "(Cp)* → cyclo[CCHCHCHCH]* + H*", "rev-vdW-DF2": [0.12, 1.62, -2.6, 0.1, 2.0], "r²SCAN+rVV10": [0.05, 1.63, -2.7, 0.0, 1.9], "optB88-vdW": [0.1, 1.68, -3.2, -0.4, 1.6], "RPBE": [0.31, 1.75, -4.0, -1.0, 1.0], "bonds_at_the_saddle": "C–H 1.67 Å", "log10_prefactor": 14.3}], "CH3*": [{"step": "CH3* → CH2* + H*", "values": "as above"}, {"step": "CH3* → CH3(g)", "rev-vdW-DF2": [2.17, 2.17, -5.7, -1.9, 0.8], "r²SCAN+rVV10": [2.07, 2.07, -4.6, -1.0, 1.6], "optB88-vdW": [2.15, 2.15, -5.4, -1.6, 1.0], "RPBE": [1.66, 1.66, -0.2, 2.7, 4.6], "log10_prefactor": 17.2}]}, "the_precursor_alone": {"about": "One dose and purge of the precursor on the clean face at 400 °C, in rev-vdW-DF2's simulation.", "gases_given_off_less_taken_up_per_nm2": {"H2(g)": 6.0, "ScCp2Cl(g)": -1.6, "ScCl3(g)": 0.52, "C2H2(g)": 0.12, "CpH(g)": 0.014}, "left_on_each_nm2": {"C2*": 5.2, "Sc(cyclo[CCHCHCHCH])*": 0.5, "cyclo[CCCHCHCH]*": 0.33, "C*": 0.23, "Al*": 0.13}, "one_of_its_routes": "ScCp2Cl(g) → 2/3 Sc(cyclo[CCHCHCHCH])* + 1/3 ScCl3(g) + 4/3 cyclo[CCCHCHCH]* + 5/3 H2(g)", "steps": [{"step": "ScCp2Cl(g) → ScCp2Cl*", "values": "as above"}, {"step": "ScCp2Cl* → Sc(cyclo[CCHCHCHCH])CpCl* + H*", "times": "4/3", "rev-vdW-DF2": [-0.92, 0.59, 7.9, 8.7, 9.3], "r²SCAN+rVV10": [-0.94, 0.58, 8.0, 8.8, 9.3], "optB88-vdW": [-0.83, 0.68, 7.0, 7.9, 8.6], "RPBE": [-0.19, 1.12, 2.3, 4.0, 5.3], "bonds_at_the_saddle": "C–H 1.34 Å", "log10_prefactor": 13.9}, {"step": "Sc(cyclo[CCHCHCHCH])CpCl* → ScCpCl* + cyclo[CCHCHCHCH]*", "times": "4/3", "rev-vdW-DF2": [0.24, 0.66, 5.6, 6.9, 7.7], "r²SCAN+rVV10": [0.19, 0.67, 5.5, 6.8, 7.7], "optB88-vdW": [0.24, 0.65, 5.8, 7.0, 7.9], "RPBE": [-0.07, 0.49, 7.4, 8.3, 9.0], "bonds_at_the_saddle": "Sc–C 3.43 Å", "log10_prefactor": 12.7}, {"step": "ScCpCl* → Sc(Cp)* + Cl*", "times": "2/3", "values": "as above"}, {"step": "ScCpCl* → ScCl* + (Cp)*", "times": "1/3", "note": "Its top is the highest of several saddles.", "rev-vdW-DF2": [0.93, 1.63, -4.6, -1.6, 0.5], "r²SCAN+rVV10": [1.09, 1.92, -7.7, -4.1, -1.6], "optB88-vdW": [0.99, 1.67, -5.0, -1.9, 0.3], "RPBE": [1.27, 1.96, -8.1, -4.4, -1.9], "bonds_at_the_saddle": "Sc–C 4.20 Å", "log10_prefactor": 12.8}, {"step": "ScCpCl* + (Cp)* → ScCp2Cl*", "times": "1/3", "note": "Its top is the highest of several saddles.", "rev-vdW-DF2": [0.8, 1.02, 1.4, 3.2, 4.6], "r²SCAN+rVV10": [0.8, 1.06, 1.0, 2.9, 4.3], "optB88-vdW": [0.7, 0.95, 2.2, 3.9, 5.1], "RPBE": [0.57, 1.22, -0.7, 1.5, 3.1], "bonds_at_the_saddle": "Sc–C 2.44 Å", "log10_prefactor": 12.3}, {"step": "Sc(Cp)* → Sc(cyclo[CCHCHCHCH])* + H*", "times": "2/3", "values": "as above"}, {"step": "cyclo[CCHCHCHCH]* → cyclo[CCCHCHCH]* + H*", "times": "4/3", "rev-vdW-DF2": [-0.12, 1.28, 0.8, 3.0, 4.5], "r²SCAN+rVV10": [-0.16, 1.32, 0.5, 2.7, 4.2], "optB88-vdW": [-0.16, 1.3, 0.7, 2.8, 4.3], "RPBE": [0.02, 1.38, -0.2, 2.1, 3.8], "bonds_at_the_saddle": "C–H 1.64 Å", "log10_prefactor": 14.3}, {"step": "ScCl* + Cl* → ScCl2*", "times": "1/3", "rev-vdW-DF2": [-0.86, 0.0, 12.4, 12.4, 12.4], "r²SCAN+rVV10": [-0.91, 0.02, 12.2, 12.2, 12.2], "optB88-vdW": [-0.89, 0.0, 12.5, 12.5, 12.4], "RPBE": [-0.91, 0.0, 12.5, 12.5, 12.5], "bonds_at_the_saddle": "Sc–Cl 3.76 Å", "log10_prefactor": 12.4}, {"step": "ScCl2* + Cl* → ScCl3*", "times": "1/3", "rev-vdW-DF2": [-0.65, 0.05, 11.9, 12.0, 12.1], "r²SCAN+rVV10": [-0.67, 0.07, 11.7, 11.9, 12.0], "optB88-vdW": [-0.69, 0.03, 12.1, 12.2, 12.2], "RPBE": [-0.68, 0.02, 12.2, 12.2, 12.3], "bonds_at_the_saddle": "Sc–Cl 3.60 Å", "log10_prefactor": 12.4}, {"step": "ScCl3* → ScCl3(g)", "times": "1/3", "rev-vdW-DF2": [2.97, 2.97, -13.3, -8.0, -4.3], "r²SCAN+rVV10": [3.12, 3.12, -14.9, -9.3, -5.4], "optB88-vdW": [3.06, 3.06, -14.2, -8.7, -4.9], "RPBE": [1.82, 1.82, -1.0, 2.2, 4.4], "log10_prefactor": 18.2}, {"step": "2 H* → H2*", "times": "5/3", "values": "as above"}, {"step": "H2* → H2(g)", "times": "5/3", "values": "as above"}]}, "by_thermodynamics": {"about": "Each reactant's most favourable overall reaction by itself or with the film, whatever its rate, among the calculated solids and this network's gases, by rev-vdW-DF2's free energy at 300 °C.", "ScCp2Cl": {"reaction": "22/5 Al3Sc(s) + ScCp2Cl(g) → 33/10 Al4C3(s) + 0.03333 Sc2C3(s) + 1/3 ScCl3(s) + 5 ScH2(s)", "electronic energy, and free energy at 200, 300 and 400 °C with each gas at 1 bar, in eV": {"rev-vdW-DF2": [-6.6, -5.93, -5.55, -5.18], "r²SCAN+rVV10": [-7.92, -7.25, -6.87, -6.5], "optB88-vdW": [-8.66, -7.99, -7.61, -7.24], "RPBE": [-1.02, -0.35, 0.03, 0.4]}, "agreement": "The functionals disagree on the sign at 300 °C, where they differ by up to 7.64 eV, or 152% of its mean size."}, "Al(CH3)3": {"reaction": "Al3Sc(s) + Al(CH3)3(g) → Al4C3(s) + ScH2(s) + 7/2 H2(g)", "electronic energy, and free energy at 200, 300 and 400 °C with each gas at 1 bar, in eV": {"rev-vdW-DF2": [-0.55, -2.01, -2.15, -2.3], "r²SCAN+rVV10": [-0.65, -2.11, -2.25, -2.4], "optB88-vdW": [-0.97, -2.43, -2.57, -2.72], "RPBE": [1.2, -0.26, -0.4, -0.55]}, "agreement": "The functionals agree on the sign at 300 °C, where they differ by up to 2.17 eV, or 118% of its mean size."}}, "decomposition_in_the_gas": {"method": "Single points in Gaussian bases in our DFT code, on PBE0-D3(BJ) structures, for the single steps that a search with the learned potential OrbMol-v2 found likeliest. Saddles have transition-state theory's rates, and bonds that break without one a ceiling, from rejoining at every collision. The rates are for 10 Pa of the vapour in 100 Pa of N2, and are forward ones alone, so less is lost where the products rejoin. Surfaces, chains and routes of several steps aren't counted, and can be far faster. Against 5 measured rates of silanes' and aluminium alkyls' eliminations at high pressure, the rates were off by a mean factor of 18.1 in ωB97M-V, 19.8 in PBE0-D3(BJ) and 86.0 in r²SCAN-D4. As free-energy barriers, in ωB97M-V, 8 differences between them of over 0.2 eV (0.68 on average) were 29% off, and 100% had the right sign. So ωB97M-V missed our pass mark (tenfold, with differences under 50% off and 85% right in sign). No transition metal's rate was checked, nor the slowing at low pressure. These rates aren't in the simulation.", "ScCp2Cl": {"fastest_at_400_°C": "ScCp2Cl → ScCpCl + Cp", "log10 of a ceiling on the calculated channels' forward rate per second at 200, 300 and 400 °C": {"ωB97M-V": [-24.9, -15.9, -10.5], "PBE0-D3(BJ)": [-24.1, -15.6, -10.2], "r²SCAN-D4": [-23.8, -15.5, -10.1], "ωB97M(2)": [-27.9, -18.3, -12.4], "CCSD(T)": [-27.6, -18.1, -12.3]}, "notes_on_the_results": {"doubts": ["The splitting of Sc2Cp4Cl2 isn't counted as decomposition. In ωB97M-V, under 0.1% of the formula units in 10 Pa are single ScCp2Cl at 100 °C, and 99.9% at 400 °C. The total lacks their reactions with each other, and the oligomers' own channels."]}}, "Al(CH3)3": {"fastest_at_400_°C": "Al(CH3)3 → Al(CH3)2 + CH3", "log10 of a ceiling on the calculated channels' forward rate per second at 200, 300 and 400 °C": {"ωB97M-V": [-21.6, -14.8, -9.9], "PBE0-D3(BJ)": [-18.9, -12.6, -8.1], "r²SCAN-D4": [-17.6, -11.4, -7.1], "ωB97M(2)": [-21.1, -14.3, -9.6], "CCSD(T)": [-20.3, -13.7, -9.0]}}}}, "simulated_growth": {"about": "Simulated every 25 °C. Growth is the metal's atoms a nm² in the last cycle, and counts from 0.15. It's unlimited, as in chemical vapour deposition, if it's over 30 or if a dose of the precursor by itself still deposits over a quarter as much after 200 to 1,900 s of it, on the shared steps, which lack any traps or routes that this cycle's add. That deposit may then still be changing, by tenfold or more. What one reactant deposits otherwise is named at about that share, and etching is a net loss of the metal. Such rates assume an endless supply of gas. Self-limited growth needn't be saturated, since the cycle may clear the residues that stop a reactant by itself. A window is where growth is self-limited, the metal's share of the deposit is within 9 at.% of the film's, the precursor doesn't go on depositing with its residues, and no foreign solid is named. One is named only if it's favoured at the end of every dose (in unlimited growth, of the precursor's), among the elements and the incomplete set of compounds, nearly all binary, that were calculated. The face also has to hold over one atom a nm² of each of its foreign elements, even if only in whole ligands, so a solid may be favoured within a window too. Of several, the one that gains most for each of its atoms is named, though another may be more stable. All four functionals put every checked deposition from a halide, a carbonyl or RuO4 too far uphill, by about half of its enthalpy's mean size, so a lack of growth, or etching, may be false even where they agree.", "doubt": "The precursor's carbon has no sink in the model's main runs, so any that stays shuts the face, and limits the growth by assumption. A lack of deposition by the precursor alone, or a window's upper end, is therefore no sign that it's stable. In the other limit, if its carbon can also become graphite with no barrier, which may be too easy, the precursor alone first goes on depositing at 350 °C in rev-vdW-DF2. Only bare C atoms and chains become graphite, so any other fragments can jam the face, and delay that by over 100 K.", "rev-vdW-DF2": {"outcomes": {"50 to 375 °C": "no growth of Al3Sc, with solid C favoured", "400 to 425 °C": "no growth of Al3Sc, with solid C favoured; the co-reactant by itself, from the clean face, goes on depositing its own metal", "450 to 650 °C": "the cycles deposit an excess of the co-reactant's metal, with solid C favoured; the co-reactant by itself, from the clean face, goes on depositing its own metal"}, "°C": [100, 150, 200, 250, 300, 350, 400], "Sc in a cycle": [0, 0, 0, 0, 0, 0, 0], "Al in a cycle": [0, 0, 0, 0, 0, 0.072, 0.28], "Sc from the precursor alone, with no sink for its carbon": [0, 0, 0, 0, 0.0086, 0, 0], "Sc from the precursor alone, if its residues can form solids, and its carbon graphite, with no barrier": [0, 0, 0, 0, 0.021, 0.42, 2.7], "atoms from Al(CH3)3 alone, in one dose after a long exposure of the clean face": [0, 0, 0, 0, 0, 0.057, 0.24], "still_changing_in_the_last_cycle": "325 °C", "C left in broken ligands by its first dose": [7.6, 8.3, 8.2, 8.1, 9.6, 15, 15], "at_400_°C_where_the_cycles_give_no_growth": {"left_on_each_nm2": {"Al*": 14, "C2*": 6.5, "Al(CH3)*": 3.4, "Sc(cyclo[CCHCHCHCH])*": 0.33}, "most_limiting_step": "None was confirmed. Making Sc(cyclo[CCHCHCHCH])* → Sc* + cyclo[CCHCHCHCH]* ten times faster both ways raises the growth a few cycles later from 0.00036 to 0.0033, the most of 15 tried that pile up no residue, but that gain fades. Over the last 20 of 200 more cycles the mean growth is 0.00046 with that haste, and 0.00029 without. No other step was followed so long."}}, "r²SCAN+rVV10": {"outcomes": {"50 °C": "no growth of Al3Sc, with solid Al4C3 favoured", "75 to 250 °C": "no growth of Al3Sc, with solid C favoured", "275 to 300 °C": "no growth of Al3Sc, with solid C favoured; the co-reactant by itself, from the clean face, goes on depositing its own metal", "325 to 375 °C": "the cycles deposit an excess of the co-reactant's metal, with solid C favoured; the co-reactant by itself, from the clean face, goes on depositing its own metal", "400 °C": "no growth of Al3Sc, with solid C favoured; the co-reactant by itself, from the clean face, goes on depositing its own metal", "425 to 650 °C": "the cycles deposit an excess of the co-reactant's metal, with solid C favoured; the co-reactant by itself, from the clean face, goes on depositing its own metal"}, "°C": [100, 150, 200, 250, 300, 350, 400], "Sc in a cycle": [0, 0, 0, 0, 0, 0, 0], "Al in a cycle": [0, 0, 0, 0.088, 0.8, 7.3, 0.95], "Sc from the precursor alone, with no sink for its carbon": [0, 0, 0, 0, 0, 0, 0.013], "Sc from the precursor alone, if its residues can form solids, and its carbon graphite, with no barrier": [0, 0, 0, 0, 0, 0, 0.1], "atoms from Al(CH3)3 alone, in one dose after a long exposure of the clean face": [0, 0, 0, 0.043, 0.73, 0.68, 0.63], "still_changing_in_the_last_cycle": "250, 375 to 400 and 500 to 575 °C", "C left in broken ligands by its first dose": [7.0, 8.3, 8.2, 8.0, 7.6, 7.4, 11], "at_400_°C_where_the_cycles_give_no_growth": {"left_on_each_nm2": {"Al*": 14, "C2*": 4.5, "Al(CH3)*": 3.3, "Sc(cyclo[CCHCHCHCH])*": 0.74}, "most_limiting_step": "None was found within a few cycles, but making CHC* + H* → C2H2* ten times faster both ways helps later. Over the last 20 of 200 more cycles the mean growth is 0.0003 with that haste, and 8.3e-05 without. No other step was followed so long."}}, "optB88-vdW": {"outcomes": {"50 °C": "no growth of Al3Sc, with solid Al4C3 favoured", "75 to 325 °C": "no growth of Al3Sc, with solid C favoured", "350 to 425 °C": "no growth of Al3Sc, with solid C favoured; the co-reactant by itself, from the clean face, goes on depositing its own metal", "450 to 650 °C": "the cycles deposit an excess of the co-reactant's metal, with solid C favoured; the co-reactant by itself, from the clean face, goes on depositing its own metal"}, "°C": [100, 150, 200, 250, 300, 350, 400], "Sc in a cycle": [0, 0, 0, 0, 0, 0, 0], "Al in a cycle": [0, 0, 0, 0, 0, 0.021, 0.2], "Sc from the precursor alone, with no sink for its carbon": [0, 0, 0, 0, 0.011, 0, 0], "Sc from the precursor alone, if its residues can form solids, and its carbon graphite, with no barrier": [0, 0, 0, 0, 0.03, 0.33, 2.7], "atoms from Al(CH3)3 alone, in one dose after a long exposure of the clean face": [0, 0, 0, 0, 0, 0.18, 0.99], "still_changing_in_the_last_cycle": "350 and 425 to 625 °C", "C left in broken ligands by its first dose": [4.9, 8.2, 8.2, 7.9, 8.9, 12, 14], "at_400_°C_where_the_cycles_give_no_growth": {"left_on_each_nm2": {"Al*": 14, "C2*": 6.8, "Al(CH3)*": 3.8, "C*": 0.17}, "most_limiting_step": "None was confirmed. Making Sc(cyclo[CCHCHCHCH])* → Sc* + cyclo[CCHCHCHCH]* ten times faster both ways raises the growth a few cycles later from 6.2e-05 to 0.00056, the most of 9 tried that pile up no residue, but that gain fades. Over the last 20 of 200 more cycles the mean growth is 3.9e-05 with that haste, and 4.7e-05 without. No other step was followed so long."}}, "RPBE": {"outcomes": {"50 to 75 °C": "no growth of Al3Sc", "100 to 250 °C": "no growth of Al3Sc, with solid C favoured", "275 to 300 °C": "no growth of Al3Sc, with solid C favoured; the co-reactant by itself, from the clean face, goes on depositing its own metal", "325 to 650 °C": "the cycles deposit an excess of the co-reactant's metal, with solid C favoured; the co-reactant by itself, from the clean face, goes on depositing its own metal"}, "°C": [100, 150, 200, 250, 300, 350, 400], "Sc in a cycle": [0, 0, 0, 0, 0, 0, 0], "Al in a cycle": [0, 0, 0, 0.17, 0.65, 1.7, 2.5], "Sc from the precursor alone, with no sink for its carbon": [0, 0, 0, 0, 0, 0, 0], "Sc from the precursor alone, if its residues can form solids, and its carbon graphite, with no barrier": [0, 0, 0, 0, 0, 0, 0.0052], "atoms from Al(CH3)3 alone, in one dose after a long exposure of the clean face": [0, 0, 0, 0.052, 0.43, 1.7, 2.5], "still_changing_in_the_last_cycle": "225 °C", "C left in broken ligands by its first dose": [0, 0, 0, 0, 0, 0.006, 0.011], "at_300_°C_where_the_cycles_give_no_growth": {"left_on_each_nm2": {"Al*": 14, "cyclo[CCCHCHCH]*": 1.1, "Al(CH3)*": 0.55, "C*": 0.28}, "most_limiting_step": "None was found within a few cycles, but making C2H2* → C2H2(g) ten times faster both ways helps later. Over the last 20 of 200 more cycles the mean growth is 1.8e-07 with that haste, and 1.2e-07 without. No other step was followed so long."}}, "rev-vdW-DF2, if every adsorbate crowds every other": {"50 °C": "no growth of Al3Sc", "75 to 100 °C": "no growth of Al3Sc, with solid Al4C3 favoured", "125 to 300 °C": "no growth of Al3Sc, with solid C favoured", "325 to 425 °C": "the cycles deposit an excess of the co-reactant's metal, with solid C favoured; the co-reactant by itself, from the clean face, goes on depositing its own metal", "450 to 550 °C": "growth, off the film's composition, with solid C favoured; the co-reactant by itself, from the clean face, goes on depositing its own metal", "575 to 650 °C": "the cycles deposit an excess of the co-reactant's metal, off the film's composition, with solid C favoured; the co-reactant by itself, from the clean face, goes on depositing its own metal"}, "rev-vdW-DF2, if a metal atom can join or leave the film with one halogen, as at a kink": {"50 to 375 °C": "no growth of Al3Sc, with solid C favoured", "400 to 425 °C": "no growth of Al3Sc, with solid C favoured; the co-reactant by itself, from the clean face, goes on depositing its own metal", "450 to 650 °C": "the cycles deposit an excess of the co-reactant's metal, with solid C favoured; the co-reactant by itself, from the clean face, goes on depositing its own metal"}}, "one_simulated_cycle": {"about": "Cycle 100 of rev-vdW-DF2's simulation at 400 °C, on each nm². Only the largest amounts are given.", "doses": [{"dose": "ScCp2Cl", "gases_given_off_less_taken_up": {"CH3(g)": 0.069}, "left_after_its_purge": {"Al*": 14, "C2*": 6.5, "Al(CH3)*": 3.4, "Sc(cyclo[CCHCHCHCH])*": 0.33, "C*": 0.13, "cyclo[CCCHCHCH]*": 0.051}, "change_in_solids": {"Al(s)": 0.069}}, {"dose": "Al(CH3)3", "gases_given_off_less_taken_up": {"CH3(g)": 0.77, "Al(CH3)3(g)": -0.28}, "left_after_its_purge": {"Al*": 14, "C2*": 6.5, "Al(CH3)*": 3.4, "Sc(cyclo[CCHCHCHCH])*": 0.33, "C*": 0.13, "cyclo[CCCHCHCH]*": 0.051}, "change_in_solids": {"Al(s)": 0.21}}]}, "simulated_window_up_to_400_°C": {"rev-vdW-DF2": "none", "r²SCAN+rVV10": "none", "optB88-vdW": "none", "RPBE": "none", "agreement": "No functional has one.", "rev-vdW-DF2, if every adsorbate crowds every other": "none", "rev-vdW-DF2, if a metal atom can join or leave the film with one halogen, as at a kink": "none"}}